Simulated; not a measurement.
{"formula": "Sr3CrN4", "space_group": "Pmn2_1", "property": "band gap", "method": {"name": "HSE06, without phonons or spin–orbit coupling, but for the values that name the coupling", "program": "dft", "known_error": "In our tests on eight compounds of Cr, Fe, Co or Ni without moments, HSE06's gap was always wider than the measured one, by 0.5 to 2.3 eV, about as much as it lay above plain r²SCAN's."}, "notes": ["HSE06's band edges were sought on its k-mesh, at points where the ground state's bands lie at or near their edges, and where its own levels pointed to a narrower gap. So a place that symmetry doesn't fix is usually taken from those bands, and is only rough.", "Coordinates of k are in the reciprocal axes of the conventional cell."], "caution": "The crystal's structure or ground state is in some doubt; see the notes after the results.", "structure": {"cell": {"a": 7.723, "b": 6.824, "c": 5.509}, "sites": [["Sr", "2a", 0, 0.1289, 0], ["Sr", "4b", 0.24, 0.3272, 0.4994], ["Cr", "2a", 0, 0.8168, 0.4544], ["N", "2a", 0, 0.0703, 0.5221], ["N", "2a", 0, 0.8055, 0.145], ["N", "4b", 0.194, 0.6975, 0.5413]], "relaxed_in": "r²SCAN", "starting_structure": "a guess, made by putting other elements into a known structure and scaling its cell"}, "values": {"band_gap_eV": 2.46, "gap_type": "indirect", "valence_top_at": "zone-boundary point k = (0, 0.5, 0)", "conduction_bottom_at": "near k = (0, 0.5, 0.29)", "least_direct_gap_eV": 2.54, "least_direct_gap_at": "near k = (0, 0.5, 0.25)", "band_gap_with_spin_orbit_eV": 2.46}, "ground_state": {"method": "r²SCAN", "program": "dft", "energy_above_hull_meV_per_atom": 169, "band_gap_eV": 1.68, "magnetic_order": "none"}, "notes_on_the_results": {"notes": ["Spin–orbit coupling doesn't change the gap in r²SCAN on this structure, and so is taken not to change HSE06's.", "The remaining notes are on the crystal's structure and ground state.", "The crystal lies 169 meV per atom above another structure of this formula, a measured one (COD 8100364) in space group Pbca."]}, "run_times": {"this_property": ["HSE06 single point with band energies (16 atoms, 36 k-points, bands at 7 k-points): 19 s on 16 vCPUs (AMD EPYC).", "r²SCAN+SOC single point with band energies (16 atoms, 36 k-points, with a search for the band edges over many further k-points): 61 s on 16 vCPUs (AMD EPYC).", "Together these used 21 vCPU-minutes.", "Of these, the runs added for a study of the band edges with spin–orbit coupling (methods run: r²SCAN+SOC) used 16 vCPU-minutes.", "A calculation may also rest on runs that weren't added for it."]}}